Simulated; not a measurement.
{"material": "amorphous Hf₀.₉Lu₀.₁O₁.₉₅ on monolayer MoTe₂", "family": "amorphous insulators on monolayer channels", "design": {"channel": "MoTe2", "host": "Hf", "guest": "Lu", "share": 0.1, "nitrogen": 0}, "what": "one periodic stack of amorphous Hf₀.₉Lu₀.₁O₁.₉₅ and monolayer MoTe₂, with two interfaces", "formula": "Hf41Lu4Mo12H8O92Te24", "method": "A stack is periodic, with one perfect trigonal prismatic sheet of 12 formula units between the two faces of a film of the insulator. The film was melted and quenched alone by the learned potential PET-MAD, with every mass set to 25 u, and four hydrogens on each face, which extra anions balance (two H₂O in an oxide). Restraints kept it within 21 Å, the anions apart, and each hydrogen on an anion near its face. That potential, with D3's dispersion, laid the sheet on the film and set the stack's height. Then r²SCAN+rVV10 relaxed its atoms for up to about eight steps at Γ, and r²SCAN at one other k-point lined up the sheet and the film's middle by the potentials at their atoms. The insulator's edges are medians over 6 cells of the glass alone, which PET-MAD quenched and r²SCAN relaxed. They are from PBE0 with 1/ε∞ of exact exchange, in one snapshot of PET-MAD's zero-point and 300 K vibrations. The sheet is cut from the 2H crystal, as r²SCAN+rVV10 relaxes that. Its edges are the free sheet's in HSE06, each moved as spin–orbit coupling moves r²SCAN's. The code is our DFT code, but for the crystal, the spin–orbit shifts and the glass's ε∞, which are VASP's.", "check_against_measurements": {"summary": "This method failed its check, against 20 barriers for holes by photoemission on MoS₂ and WS₂ of one or more layers. A change of insulator was 1.31 eV off (root mean square), where 0.5 was allowed and predicting no change gives 1.28. The values were 1.0 eV off, and the worst, one each of TiO₂ and ZnO, 2.5 eV. Three changes of channel on silica were 0.95 eV off, against 0.57. Six conduction edges by internal photoemission were from 0.4 eV too low to 1.4 eV too high. These figures are from before hydrogen was tethered to the anions in the melt. The channel's gap, which the barrier for electrons subtracts, is unchecked, as are the density, the permittivity and the bonds.", "properties": {}}, "caveats": ["The barriers rest on the dipoles of the film's faces, which the potential and the assumed amount of hydrogen set, and the standard errors leave that out. The potential feels no long-range field, and nothing keeps a film unpolarised. So a stack's barriers are for the film's middle, between faces whose own can differ by 2 eV. An insulator that is grown on a sheet may meet it quite differently, and its screening of the sheet's gap isn't included.", "A stack has a gap if r²SCAN gives it over 0.3 eV at its one k-point. The others are averaged in, and the mean is unsound if they are the majority.", "By our own rule, a cell is partly crystallised if its cations' strongest Bragg peak is over half a perfect crystal's. Glassy ones have 0.15 to 0.4 of it, and some lie between.", "The hybrid's gaps of these glasses can miss those of real films by about 2 eV either way. Silica's is 9.9 eV against a measured 8.9 (Afanas'ev and Stesmans, 2000).", "The quick quench leaves defects in some films, such as molecules of water, or silicon with under four anions."], "this_stack": {"electron_barrier_ev": 1.888, "hole_barrier_ev": 2.929, "r2scan_gap_at_one_k_point_ev": 1.513}, "mean_of_all_stacks": {"electron_barrier_ev": 1.745, "hole_barrier_ev": 3.071, "percent_with_a_gap": 100.0}, "partly_crystallised": false, "strongest_bragg_peak_of_the_cations": 0.245, "closest_pair_across_without_hydrogen": {"atoms": "Te–O", "angstrom": 2.97}, "hydrogens_on_no_anion": 0, "oxygens_with_two_or_more_hydrogens": 0, "quench_ps": 13.8, "structure_from_learned_potential": {"lattice_angstrom": [[12.271, 0.0, 0.0], [-6.135, 10.627, 0.0], [0.0, 0.0, 23.017]], "sites_fractional": [["Mo", 0.1453, 0.6758, 0.073], ["Te", 0.8121, 0.3428, 0.9943], ["Te", 0.8099, 0.3394, 0.1497], ["Mo", 0.3132, 0.009, 0.0727], ["Te", 0.9767, 0.6742, 0.9964], ["Te", 0.9793, 0.6738, 0.1523], ["Mo", 0.1457, 0.1768, 0.0736], ["Te", 0.8113, 0.8418, 0.9991], ["Te", 0.8119, 0.8424, 0.1526], ["Mo", 0.3129, 0.5087, 0.0727], ["Te", 0.9797, 0.1752, 0.9942], ["Te", 0.98, 0.1776, 0.1517], ["Mo", 0.4798, 0.8417, 0.0733], ["Te", 0.1461, 0.5098, 0.9946], ["Te", 0.1458, 0.5089, 0.1493], ["Mo", 0.4786, 0.3407, 0.0724], ["Te", 0.1443, 0.0092, 0.9966], ["Te", 0.1473, 0.0096, 0.1516], ["Mo", 0.644, 0.674, 0.0746], ["Te", 0.3116, 0.3414, 0.9944], ["Te", 0.3136, 0.3427, 0.1508], ["Mo", 0.8135, 0.0112, 0.0743], ["Te", 0.4799, 0.6751, 0.9952], ["Te", 0.4776, 0.6747, 0.152], ["Mo", 0.6444, 0.1743, 0.0718], ["Te", 0.3131, 0.8416, 0.9952], ["Te", 0.3129, 0.8424, 0.1508], ["Mo", 0.8114, 0.5081, 0.0739], ["Te", 0.4782, 0.1744, 0.9931], ["Te", 0.4792, 0.1746, 0.1507], ["Mo", 0.9794, 0.8413, 0.075], ["Te", 0.6458, 0.5089, 0.9955], ["Te", 0.6439, 0.5069, 0.1517], ["Mo", 0.9786, 0.3418, 0.072], ["Te", 0.6464, 0.0075, 0.9949], ["Te", 0.6452, 0.0093, 0.1512], ["O", 0.4486, 0.6863, 0.6426], ["O", 0.6766, 0.3159, 0.5271], ["O", 0.1029, 0.6302, 0.599], ["Hf", 0.9775, 0.6659, 0.5586], ["Hf", 0.1612, 0.5212, 0.3091], ["O", 0.9377, 0.935, 0.6669], ["O", 0.3606, 0.1288, 0.8182], ["O", 0.5002, 0.2046, 0.4106], ["O", 0.894, 0.247, 0.8312], ["Hf", 0.7445, 0.0624, 0.7674], ["O", 0.302, 0.5291, 0.2614], ["Lu", 0.0711, 0.8484, 0.691], ["O", 0.8351, 0.9584, 0.4893], ["Hf", 0.3166, 0.0419, 0.3936], ["Hf", 0.0975, 0.4771, 0.5595], ["O", 0.6662, 0.9589, 0.6918], ["Hf", 0.7307, 0.6222, 0.6383], ["O", 0.5599, 0.6344, 0.4972], ["O", 0.1141, 0.629, 0.8339], ["Hf", 0.9583, 0.1462, 0.5146], ["Hf", 0.761, 0.7401, 0.4939], ["O", 0.1082, 0.3215, 0.5297], ["O", 0.5374, 0.5531, 0.366], ["O", 0.4544, 0.0102, 0.3503], ["Hf", 0.7825, 0.279, 0.5823], ["O", 0.4717, 0.799, 0.4796], ["O", 0.7126, 0.0438, 0.4013], ["O", 0.9348, 0.1822, 0.729], ["Hf", 0.1155, 0.6437, 0.4315], ["O", 0.672, 0.1165, 0.618], ["O", 0.4101, 0.3209, 0.7128], ["O", 0.1413, 0.9585, 0.6066], ["Hf", 0.1288, 0.9509, 0.5172], ["O", 0.6947, 0.3466, 0.6487], ["O", 0.389, 0.3931, 0.8199], ["Hf", 0.28, 0.3167, 0.5226], ["O", 0.1201, 0.0983, 0.8312], ["Lu", 0.4465, 0.3579, 0.4021], ["O", 0.866, 0.0109, 0.805], ["Hf", 0.3527, 0.8648, 0.5071], ["O", 0.5477, 0.4792, 0.6325], ["O", 0.9831, 0.1467, 0.426], ["O", 0.913, 0.747, 0.3024], ["O", 0.7292, 0.7574, 0.5858], ["Hf", 0.2784, 0.7058, 0.6374], ["O", 0.7158, 0.5322, 0.7194], ["Hf", 0.6266, 0.1469, 0.3814], ["O", 0.8762, 0.8136, 0.4072], ["O", 0.1733, 0.0753, 0.7108], ["O", 0.4644, 0.1222, 0.7068], ["Hf", 0.551, 0.4814, 0.7697], ["O", 0.8475, 0.4652, 0.8182], ["Hf", 0.3529, 0.4377, 0.647], ["O", 0.1224, 0.5204, 0.4766], ["O", 0.5998, 0.3405, 0.7879], ["O", 0.6494, 0.6391, 0.812], ["O", 0.0049, 0.0325, 0.337], ["Hf", 0.0576, 0.3525, 0.6898], ["O", 0.9223, 0.0769, 0.5979], ["Hf", 0.5073, 0.0177, 0.6507], ["O", 0.3163, 0.0194, 0.4873], ["O", 0.9345, 0.4134, 0.7296], ["O", 0.9544, 0.6219, 0.4634], ["O", 0.1604, 0.7199, 0.6975], ["O", 0.6983, 0.7542, 0.6992], ["O", 0.7336, 0.8222, 0.3274], ["O", 0.1293, 0.9749, 0.4269], ["Lu", 0.4772, 0.6715, 0.4082], ["O", 0.9116, 0.4656, 0.5436], ["O", 0.5825, 0.0355, 0.8232], ["O", 0.4391, 0.3237, 0.4914], ["O", 0.7492, 0.5141, 0.3205], ["O", 0.8023, 0.1618, 0.5182], ["Hf", 0.7824, 0.8105, 0.7874], ["O", 0.2725, 0.6317, 0.3779], ["Hf", 0.0368, 0.8946, 0.3526], ["O", 0.6973, 0.2013, 0.7486], ["O", 0.9537, 0.8244, 0.7651], ["O", 0.2087, 0.5057, 0.6408], ["O", 0.1306, 0.1221, 0.5345], ["O", 0.9699, 0.4221, 0.2721], ["Hf", 0.0157, 0.1906, 0.811], ["Hf", 0.8235, 0.9549, 0.389], ["Hf", 0.2862, 0.4804, 0.8028], ["O", 0.3758, 0.8867, 0.5978], ["Hf", 0.2733, 0.2004, 0.7721], ["Lu", 0.4906, 0.1838, 0.509], ["O", 0.1223, 0.8369, 0.8952], ["O", 0.1319, 0.3913, 0.8534], ["Hf", 0.3342, 0.8129, 0.3364], ["Hf", 0.4812, 0.6933, 0.5536], ["O", 0.1645, 0.2823, 0.6502], ["O", 0.2777, 0.8251, 0.4204], ["Hf", 0.0912, 0.0888, 0.6333], ["O", 0.8913, 0.829, 0.8634], ["O", 0.6414, 0.8608, 0.7896], ["O", 0.7729, 0.5843, 0.5491], ["O", 0.205, 0.9098, 0.3319], ["O", 0.1556, 0.7914, 0.5166], ["Hf", 0.7318, 0.6589, 0.3546], ["O", 0.3587, 0.4864, 0.5631], ["O", 0.2902, 0.1839, 0.3628], ["Hf", 0.6575, 0.9637, 0.488], ["O", 0.9597, 0.3388, 0.6169], ["Hf", 0.079, 0.9136, 0.8302], ["O", 0.2233, 0.6996, 0.2776], ["Hf", 0.7619, 0.3908, 0.7331], ["O", 0.7145, 0.2394, 0.3129], ["Hf", 0.1349, 0.2167, 0.3759], ["Hf", 0.0072, 0.4451, 0.8138], ["O", 0.6261, 0.8846, 0.5685], ["Hf", 0.5201, 0.1535, 0.7888], ["O", 0.9503, 0.8141, 0.5238], ["O", 0.1944, 0.877, 0.7803], ["Hf", 0.4967, 0.285, 0.6454], ["Hf", 0.5136, 0.7504, 0.729], ["O", 0.1556, 0.4981, 0.7522], ["O", 0.7651, 0.3504, 0.4134], ["O", 0.1298, 0.3441, 0.3309], ["Hf", 0.8358, 0.4203, 0.3336], ["O", 0.3456, 0.2764, 0.6018], ["O", 0.1762, 0.3016, 0.7612], ["O", 0.4665, 0.1349, 0.5989], ["O", 0.2687, 0.3408, 0.4337], ["O", 0.3714, 0.6791, 0.7948], ["O", 0.4931, 0.7984, 0.3365], ["O", 0.7225, 0.5843, 0.4377], ["O", 0.9219, 0.6902, 0.6398], ["O", 0.3047, 0.6762, 0.5496], ["O", 0.5325, 0.0299, 0.485], ["Hf", 0.2355, 0.738, 0.774], ["O", 0.0196, 0.547, 0.3616], ["Hf", 0.7817, 0.4731, 0.4791], ["O", 0.6672, 0.816, 0.4333], ["O", 0.4081, 0.8379, 0.7091], ["O", 0.433, 0.544, 0.7291], ["Hf", 0.7741, 0.916, 0.6338], ["H", 0.926, 0.6925, 0.2768], ["H", 0.3122, 0.4568, 0.2652], ["H", 0.5769, 0.8326, 0.3198], ["H", 0.9437, 0.3469, 0.2496], ["H", 0.8195, 0.5043, 0.8459], ["H", 0.8663, 0.8347, 0.9026], ["H", 0.5444, 0.9587, 0.8454], ["H", 0.1225, 0.7605, 0.8837]]}, "structure_after_r2scan": {"lattice_angstrom": [[12.271, 0.0, 0.0], [-6.135, 10.627, 0.0], [0.0, 0.0, 23.017]], "sites_fractional": [["Mo", 0.1153, 0.6745, 0.0708], ["Te", 0.7834, 0.3431, 0.9946], ["Te", 0.7828, 0.3404, 0.1474], ["Mo", 0.2853, 0.0134, 0.0699], ["Te", 0.9474, 0.6729, 0.9936], ["Te", 0.9516, 0.6748, 0.1507], ["Mo", 0.1134, 0.1723, 0.071], ["Te", 0.7825, 0.8426, 0.998], ["Te", 0.7831, 0.8422, 0.1484], ["Mo", 0.2861, 0.5139, 0.07], ["Te", 0.9514, 0.1758, 0.9915], ["Te", 0.9523, 0.178, 0.1505], ["Mo", 0.4572, 0.8425, 0.0711], ["Te", 0.1177, 0.5111, 0.9916], ["Te", 0.1204, 0.5111, 0.1478], ["Mo", 0.4548, 0.3415, 0.0704], ["Te", 0.116, 0.0087, 0.9926], ["Te", 0.119, 0.0095, 0.15], ["Mo", 0.6115, 0.6701, 0.0715], ["Te", 0.2843, 0.3417, 0.9937], ["Te", 0.2849, 0.3428, 0.1465], ["Mo", 0.7852, 0.0157, 0.0719], ["Te", 0.4521, 0.676, 0.991], ["Te", 0.4506, 0.6757, 0.1507], ["Mo", 0.6127, 0.1711, 0.0708], ["Te", 0.2883, 0.8431, 0.9945], ["Te", 0.2867, 0.845, 0.1471], ["Mo", 0.7822, 0.5114, 0.0725], ["Te", 0.4514, 0.1759, 0.9908], ["Te", 0.4503, 0.1752, 0.1498], ["Mo", 0.9546, 0.8417, 0.072], ["Te", 0.6181, 0.509, 0.9921], ["Te", 0.6152, 0.5077, 0.151], ["Mo", 0.9547, 0.3426, 0.0703], ["Te", 0.6189, 0.0095, 0.9921], ["Te", 0.6175, 0.0095, 0.1509], ["O", 0.4566, 0.687, 0.6436], ["O", 0.6863, 0.3175, 0.5267], ["O", 0.1105, 0.6301, 0.6008], ["Hf", 0.9865, 0.6666, 0.56], ["Hf", 0.1641, 0.5191, 0.3062], ["O", 0.9442, 0.9367, 0.6697], ["O", 0.3729, 0.1308, 0.8181], ["O", 0.5074, 0.2058, 0.4111], ["O", 0.8971, 0.2408, 0.8279], ["Hf", 0.7543, 0.0678, 0.7693], ["O", 0.305, 0.5256, 0.2601], ["Lu", 0.078, 0.8512, 0.6935], ["O", 0.8435, 0.959, 0.489], ["Hf", 0.3239, 0.0427, 0.3943], ["Hf", 0.1087, 0.4803, 0.5592], ["O", 0.6734, 0.9627, 0.6923], ["Hf", 0.7389, 0.6229, 0.638], ["O", 0.5676, 0.6351, 0.4985], ["O", 0.1215, 0.6289, 0.8332], ["Hf", 0.9661, 0.1472, 0.5148], ["Hf", 0.7695, 0.7426, 0.4943], ["O", 0.1154, 0.3217, 0.5309], ["O", 0.5444, 0.5537, 0.3678], ["O", 0.4603, 0.0083, 0.3532], ["Hf", 0.7922, 0.2812, 0.582], ["O", 0.4783, 0.7984, 0.4807], ["O", 0.7211, 0.0439, 0.4021], ["O", 0.9478, 0.1849, 0.7279], ["Hf", 0.1207, 0.6379, 0.4291], ["O", 0.6816, 0.1193, 0.6176], ["O", 0.4182, 0.3206, 0.7137], ["O", 0.1459, 0.9588, 0.608], ["Hf", 0.1362, 0.951, 0.5184], ["O", 0.7038, 0.3498, 0.6488], ["O", 0.3971, 0.3925, 0.8208], ["Hf", 0.2865, 0.316, 0.524], ["O", 0.1281, 0.097, 0.8318], ["Lu", 0.453, 0.3578, 0.4027], ["O", 0.8752, 0.0116, 0.803], ["Hf", 0.3588, 0.8648, 0.5075], ["O", 0.5552, 0.4799, 0.6335], ["O", 0.9911, 0.1478, 0.4265], ["O", 0.92, 0.7446, 0.3044], ["O", 0.7399, 0.7601, 0.5864], ["Hf", 0.2858, 0.7065, 0.6387], ["O", 0.7232, 0.5349, 0.7198], ["Hf", 0.6331, 0.1458, 0.3831], ["O", 0.8832, 0.8134, 0.4076], ["O", 0.1812, 0.0758, 0.7115], ["O", 0.4755, 0.1228, 0.7072], ["Hf", 0.5582, 0.4818, 0.7704], ["O", 0.8554, 0.465, 0.8191], ["Hf", 0.3617, 0.4386, 0.6481], ["O", 0.1288, 0.5182, 0.476], ["O", 0.6106, 0.3435, 0.7882], ["O", 0.6497, 0.642, 0.8112], ["O", 0.0126, 0.0318, 0.3378], ["Hf", 0.0658, 0.3547, 0.6891], ["O", 0.9287, 0.0755, 0.5978], ["Hf", 0.5186, 0.0182, 0.6512], ["O", 0.3242, 0.0198, 0.4878], ["O", 0.9432, 0.4165, 0.7299], ["O", 0.965, 0.6236, 0.4637], ["O", 0.1687, 0.7221, 0.6991], ["O", 0.7052, 0.7563, 0.6993], ["O", 0.7401, 0.8214, 0.3283], ["O", 0.1368, 0.9757, 0.428], ["Lu", 0.4831, 0.6719, 0.4083], ["O", 0.9215, 0.4682, 0.5433], ["O", 0.5946, 0.0405, 0.8244], ["O", 0.445, 0.3223, 0.4921], ["O", 0.7521, 0.5103, 0.3207], ["O", 0.811, 0.1633, 0.5183], ["Hf", 0.7879, 0.8122, 0.7876], ["O", 0.2765, 0.6299, 0.3763], ["Hf", 0.0437, 0.8939, 0.354], ["O", 0.707, 0.2048, 0.7474], ["O", 0.9586, 0.8237, 0.7669], ["O", 0.2184, 0.5077, 0.6418], ["O", 0.138, 0.1226, 0.5351], ["O", 0.9714, 0.4141, 0.2716], ["Hf", 0.0253, 0.19, 0.8104], ["Hf", 0.831, 0.9551, 0.3891], ["Hf", 0.2932, 0.479, 0.8038], ["O", 0.3885, 0.8857, 0.5977], ["Hf", 0.282, 0.1994, 0.7736], ["Lu", 0.4993, 0.1849, 0.5097], ["O", 0.1145, 0.8227, 0.8962], ["O", 0.136, 0.3885, 0.8533], ["Hf", 0.3382, 0.8117, 0.3367], ["Hf", 0.488, 0.6934, 0.5546], ["O", 0.1732, 0.2835, 0.6507], ["O", 0.2818, 0.8202, 0.4221], ["Hf", 0.0971, 0.0893, 0.6347], ["O", 0.8908, 0.8305, 0.8653], ["O", 0.6488, 0.8649, 0.7903], ["O", 0.7813, 0.584, 0.5499], ["O", 0.2121, 0.9082, 0.3335], ["O", 0.1648, 0.7956, 0.5209], ["Hf", 0.7388, 0.6578, 0.3547], ["O", 0.366, 0.4866, 0.5638], ["O", 0.2972, 0.1838, 0.3629], ["Hf", 0.6652, 0.9636, 0.4886], ["O", 0.9686, 0.3414, 0.6166], ["Hf", 0.0786, 0.9092, 0.8335], ["O", 0.2275, 0.6995, 0.2775], ["Hf", 0.7714, 0.3947, 0.7332], ["O", 0.717, 0.234, 0.3135], ["Hf", 0.1421, 0.2174, 0.3761], ["Hf", 0.0144, 0.4449, 0.8142], ["O", 0.6346, 0.8853, 0.569], ["Hf", 0.5324, 0.1573, 0.7893], ["O", 0.958, 0.8142, 0.5235], ["O", 0.197, 0.8773, 0.7824], ["Hf", 0.5038, 0.284, 0.6463], ["Hf", 0.5207, 0.7503, 0.7308], ["O", 0.1622, 0.4947, 0.7529], ["O", 0.7726, 0.3504, 0.4133], ["O", 0.1371, 0.3445, 0.3313], ["Hf", 0.8381, 0.4153, 0.3322], ["O", 0.3536, 0.2763, 0.6025], ["O", 0.1872, 0.3014, 0.7622], ["O", 0.4754, 0.1352, 0.5993], ["O", 0.2751, 0.3397, 0.4347], ["O", 0.3775, 0.6779, 0.7951], ["O", 0.499, 0.7984, 0.3369], ["O", 0.7316, 0.5858, 0.4381], ["O", 0.9301, 0.6928, 0.6407], ["O", 0.3088, 0.6722, 0.5504], ["O", 0.5409, 0.0312, 0.4845], ["Hf", 0.2442, 0.7429, 0.7754], ["O", 0.0217, 0.5391, 0.361], ["Hf", 0.7915, 0.4751, 0.4788], ["O", 0.6744, 0.8158, 0.4343], ["O", 0.4156, 0.8382, 0.7103], ["O", 0.4388, 0.5426, 0.7297], ["Hf", 0.781, 0.9174, 0.6351], ["H", 0.9315, 0.6939, 0.2759], ["H", 0.3161, 0.4537, 0.2634], ["H", 0.5826, 0.8326, 0.3198], ["H", 0.9451, 0.3402, 0.2479], ["H", 0.8155, 0.4837, 0.8503], ["H", 0.8611, 0.8313, 0.9042], ["H", 0.5612, 0.9674, 0.8491], ["H", 0.1122, 0.7452, 0.8838]]}, "definitions": "The barrier for holes is the channel's valence edge less the insulator's, and that for electrons is the insulator's conduction edge less the channel's. By our own rule, the glass's valence edge passes over one filled level for every 20 anions, which in oxides usually puts it 0.2 to 0.7 eV under the highest, and with nitrogen can put it further. Its conduction edge passes over up to as many empty levels that are spread over fewer than ten atoms.", "run_times": ["r²SCAN and HSE06 on the channel in our DFT code, 2 runs (3 to 12 atoms): 17 to 235 s each on 16 vCPUs (AMD EPYC, Intel Xeon).", "melt, quench and vibrations of the glass with PET-MAD, 6 runs (106 atoms): 2,102 to 2,278 s each on 4 vCPUs (AMD EPYC).", "r²SCAN relaxation of the glass in our DFT code, 6 runs (106 atoms): 373 to 878 s each on 16 vCPUs (AMD EPYC, Intel Xeon).", "levels of the glass in our DFT code, once with HSE06 and twice with dielectric-dependent PBE0, 6 runs (106 atoms): 499 to 894 s each on 16 vCPUs (AMD EPYC, Intel Xeon).", "melt and quench of the film with PET-MAD, 16 runs (145 atoms): 1,358 to 2,782 s each on 4 vCPUs (AMD EPYC, Intel Xeon).", "relaxation of the sheet on the film with PET-MAD and D3, 16 runs (181 atoms): 408 to 820 s each on 4 vCPUs (AMD EPYC, Intel Xeon).", "r²SCAN+rVV10 relaxation of the stack in our DFT code, 16 runs (181 atoms): 124 to 483 s each on 16 vCPUs (AMD EPYC, Intel Xeon)."]}